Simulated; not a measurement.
{"formula": "AuPaI6", "space_group": "P-1", "property": "orbital make-up of the electronic states", "method": {"name": "r²SCAN+rVV10, with Löwdin's projections of the states", "program": "our DFT code", "known_error": "In our tests on 61 crystals, our DFT code and VASP agreed within 0.05 eV on a centre and 1 point on a share nine times in ten, but another choice of orbitals often changes a share by 10 to 60% of itself, and typically moves a centre by 0.1 eV, or by 0.3 for an early metal's d and 0.7 for a metal's p."}, "notes": ["Our DFT code projects the states on free atoms' orbitals, made orthogonal by Löwdin's method, and our own script averages over energy, so counts and shares are approximate.", "A shell's centre is the mean energy of the middle 80% of its filled states, over all its element's atoms, and its marks are the means around their 10% and 90% points. Its count includes its share of the bonds, so a formally empty shell has one too.", "Energies are from the valence-band top, and states are counted down to −12 eV, or −17 for Pa 6d and I 5p. A shell may have gaps between its marks, so its centre is a mean and needn't be a level. Weight in a distant band can pull a mark far out, and the centre too.", "In reality the 5f states of Pa are much changed by spin–orbit coupling and by correlation, which are left out, so their figures are only a rough guide.", "The shares of the highest filled and the lowest empty state are means over any states that are degenerate with them. Those within 0.3 eV can differ, since a flatter band nearby can outweigh that state.", "The rest of the states lies in shells that aren't named, such as most elements' outer s, or in no orbital, as between the atoms. Most metals' empty p shells aren't projected on, so their neighbours' counts and shares take in part of that weight.", "The d shell of Pa is wide enough to take in part of the neighbours' states, so its weight in the filled states can be too high.", "These states are calculated without spin–orbit coupling, which would split Au 5d and I 5p.", "The remaining notes are on the crystal's structure and ground state.", "Few compounds of Pa have been made, so a missing competing phase is likelier than usual.", "Where empty 5f levels set the gap, that in r²SCAN+rVV10 can be far narrower than a hybrid functional's, and we haven't tested it against measurement.", "With spin–orbit coupling a gap in r²SCAN+rVV10 is usually too narrow, so it needn't be nearer the real one than the gap without."], "values": {"filled_shells": {"Au 5d": {"electrons_per_atom": 9.7, "centre_eV": -2.72, "lower_mark_eV": -4.2, "upper_mark_eV": -1.1}, "Pa 6d": {"electrons_per_atom": 2.8, "centre_eV": null, "lower_mark_eV": null, "upper_mark_eV": -1.4}, "Pa 5f": {"electrons_per_atom": 1.7, "centre_eV": -1.17, "lower_mark_eV": -2.3, "upper_mark_eV": -0.5}, "I 5p": {"electrons_per_atom": 5.1, "centre_eV": -1.84, "lower_mark_eV": -3.5, "upper_mark_eV": -0.5}}, "shares_within_0.3_eV_of_the_valence_band_top_percent": {"I 5p": 74, "Au 5d": 15, "Pa 5f": 4, "Pa 6d": 1, "the rest": 7}, "shares_within_0.3_eV_of_the_conduction_band_bottom_percent": {"Pa 5f": 94, "I 5p": 5, "the rest": 1}, "shares_of_the_highest_filled_state_percent": {"I 5p": 75, "Au 5d": 17, "Pa 6d": 1, "the rest": 8}, "shares_of_the_lowest_empty_state_percent": {"Pa 5f": 98, "I 5p": 1, "the rest": 1}}, "structure": {"cell": {"a": 7.316, "b": 7.244, "c": 8.066, "alpha": 113.19, "beta": 93.58, "gamma": 118.81}, "sites": [["Au", "1a", 0, 0, 0], ["Pa", "1d", 0.5, 0, 0], ["I", "2i", 0.0976, 0.8276, 0.6977], ["I", "2i", 0.2518, 0.8149, 0.2287], ["I", "2i", 0.4313, 0.5332, 0.7635]], "relaxed_in": "r²SCAN+rVV10", "starting_structure": "a calculated one from the Alexandria database"}, "ground_state": {"method": "r²SCAN+rVV10", "program": "our DFT code", "energy_above_hull_meV_per_atom": 12, "magnetic_order": "none"}, "notes_on_the_results": {"notes": ["Part of Pa 6d lies far down, among the s bands, which pull its lower mark down to −12.0 eV, and can pull its centre too, which comes out at −3.67 eV, so neither is given as a value."]}, "run_times": {"this_property": ["Our DFT code, r²SCAN+rVV10 single point with density of states (8 atoms, 80 k-points, 720-point k-mesh for the density of states): 66 s on 16 vCPUs (Intel Xeon)."]}}